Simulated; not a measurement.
{"material": "amorphous Al₀.₅Si₀.₅O₁.₂₇N₀.₃₂ on monolayer MoSe₂", "family": "amorphous insulators on monolayer channels", "design": {"channel": "MoSe2", "host": "Si", "guest": "Al", "share": 0.5, "nitrogen": 0.2}, "what": "one periodic stack of amorphous Al₀.₅Si₀.₅O₁.₂₇N₀.₃₂ and monolayer MoSe₂, with two interfaces", "formula": "Al28Mo12H8N18O75Se24Si28", "method": "A stack is periodic, with one perfect trigonal prismatic sheet of 12 formula units between the two faces of a film of the insulator. The film was melted and quenched alone by the learned potential PET-MAD, with every mass set to 25 u, and four hydrogens on each face, which extra anions balance (two H₂O in an oxide). Restraints kept it within 21 Å, the anions apart, and each hydrogen on an anion near its face. That potential, with D3's dispersion, laid the sheet on the film and set the stack's height. Then r²SCAN+rVV10 relaxed its atoms for up to about eight steps at Γ, and r²SCAN at one other k-point lined up the sheet and the film's middle by the potentials at their atoms. The insulator's edges are medians over 6 cells of the glass alone, which PET-MAD quenched and r²SCAN relaxed. They are from PBE0 with 1/ε∞ of exact exchange, in one snapshot of PET-MAD's zero-point and 300 K vibrations. The sheet is cut from the 2H crystal, as r²SCAN+rVV10 relaxes that. Its edges are the free sheet's in HSE06, each moved as spin–orbit coupling moves r²SCAN's. The code is our DFT code, but for the crystal, the spin–orbit shifts and the glass's ε∞, which are VASP's.", "check_against_measurements": {"summary": "This method failed its check, against 20 barriers for holes by photoemission on MoS₂ and WS₂ of one or more layers. A change of insulator was 1.31 eV off (root mean square), where 0.5 was allowed and predicting no change gives 1.28. The values were 1.0 eV off, and the worst, one each of TiO₂ and ZnO, 2.5 eV. Three changes of channel on silica were 0.95 eV off, against 0.57. Six conduction edges by internal photoemission were from 0.4 eV too low to 1.4 eV too high. These figures are from before hydrogen was tethered to the anions in the melt. The channel's gap, which the barrier for electrons subtracts, is unchecked, as are the density, the permittivity and the bonds.", "properties": {}}, "caveats": ["The barriers rest on the dipoles of the film's faces, which the potential and the assumed amount of hydrogen set, and the standard errors leave that out. The potential feels no long-range field, and nothing keeps a film unpolarised. So a stack's barriers are for the film's middle, between faces whose own can differ by 2 eV. An insulator that is grown on a sheet may meet it quite differently, and its screening of the sheet's gap isn't included.", "A stack has a gap if r²SCAN gives it over 0.3 eV at its one k-point. The others are averaged in, and the mean is unsound if they are the majority.", "By our own rule, a cell is partly crystallised if its cations' strongest Bragg peak is over half a perfect crystal's. Glassy ones have 0.15 to 0.4 of it, and some lie between.", "The hybrid's gaps of these glasses can miss those of real films by about 2 eV either way. Silica's is 9.9 eV against a measured 8.9 (Afanas'ev and Stesmans, 2000).", "The quick quench leaves defects in some films, such as molecules of water, or silicon with under four anions."], "this_stack": {"electron_barrier_ev": 1.5, "hole_barrier_ev": 3.6, "r2scan_gap_at_one_k_point_ev": 2.009}, "mean_of_all_stacks": {"electron_barrier_ev": 1.979, "hole_barrier_ev": 3.114, "percent_with_a_gap": 93.75}, "partly_crystallised": false, "strongest_bragg_peak_of_the_cations": 0.212, "closest_pair_across_without_hydrogen": {"atoms": "Se–O", "angstrom": 3.24}, "hydrogens_on_no_anion": 0, "oxygens_with_two_or_more_hydrogens": 0, "silicons_with_under_four_anions": 1, "quench_ps": 13.8, "structure_from_learned_potential": {"lattice_angstrom": [[11.46, 0.0, 0.0], [-5.73, 9.924, 0.0], [0.0, 0.0, 28.874]], "sites_fractional": [["Mo", 0.1548, 0.6835, 0.0499], ["Se", 0.8203, 0.3495, 0.9929], ["Se", 0.8215, 0.3505, 0.1074], ["Mo", 0.3211, 0.0172, 0.0503], ["Se", 0.9878, 0.6831, 0.9926], ["Se", 0.9883, 0.684, 0.1071], ["Mo", 0.155, 0.1855, 0.0494], ["Se", 0.8214, 0.8502, 0.9927], ["Se", 0.8221, 0.8507, 0.1073], ["Mo", 0.3218, 0.5168, 0.05], ["Se", 0.9874, 0.1837, 0.9925], ["Se", 0.9882, 0.1839, 0.1071], ["Mo", 0.4883, 0.8501, 0.05], ["Se", 0.1548, 0.5164, 0.9928], ["Se", 0.1546, 0.5169, 0.1071], ["Mo", 0.4877, 0.3512, 0.0506], ["Se", 0.1554, 0.0175, 0.9924], ["Se", 0.1543, 0.0196, 0.1061], ["Mo", 0.655, 0.6834, 0.0501], ["Se", 0.3226, 0.3514, 0.9925], ["Se", 0.3203, 0.3504, 0.1075], ["Mo", 0.8217, 0.0172, 0.05], ["Se", 0.4886, 0.6834, 0.9928], ["Se", 0.4882, 0.6835, 0.1072], ["Mo", 0.6543, 0.1836, 0.0505], ["Se", 0.3218, 0.8509, 0.9927], ["Se", 0.321, 0.8498, 0.1071], ["Mo", 0.8211, 0.5166, 0.0501], ["Se", 0.487, 0.1845, 0.994], ["Se", 0.4875, 0.1836, 0.1078], ["Mo", 0.9881, 0.8506, 0.0498], ["Se", 0.6545, 0.5165, 0.993], ["Se", 0.6554, 0.5176, 0.1076], ["Mo", 0.9876, 0.3499, 0.05], ["Se", 0.6546, 0.0174, 0.993], ["Se", 0.6547, 0.0166, 0.1074], ["Al", 0.1483, 0.6189, 0.2934], ["O", 0.5389, 0.8164, 0.371], ["O", 0.7285, 0.7336, 0.5695], ["O", 0.9383, 0.9755, 0.5387], ["Si", 0.0735, 0.3209, 0.3001], ["O", 0.9835, 0.2388, 0.538], ["O", 0.0886, 0.4542, 0.2772], ["O", 0.3056, 0.2017, 0.5439], ["O", 0.267, 0.7473, 0.6771], ["O", 0.6665, 0.2591, 0.3644], ["Al", 0.4042, 0.7873, 0.529], ["Al", 0.2872, 0.051, 0.5297], ["Al", 0.0366, 0.6843, 0.7676], ["O", 0.1246, 0.9063, 0.5356], ["O", 0.084, 0.6632, 0.5288], ["Si", 0.9721, 0.9102, 0.7622], ["O", 0.3066, 0.5833, 0.7291], ["O", 0.0193, 0.9698, 0.2903], ["O", 0.7173, 0.2807, 0.8053], ["Al", 0.6866, 0.9752, 0.6368], ["O", 0.5816, 0.8998, 0.2447], ["O", 0.8263, 0.8653, 0.7365], ["O", 0.7453, 0.3909, 0.6752], ["Al", 0.7427, 0.7929, 0.4617], ["O", 0.5225, 0.9615, 0.5252], ["Si", 0.9223, 0.0266, 0.3061], ["O", 0.9983, 0.2221, 0.4365], ["Al", 0.8013, 0.7959, 0.6792], ["N", 0.3009, 0.8454, 0.3903], ["O", 0.3031, 0.7855, 0.4787], ["Si", 0.6209, 0.1052, 0.3785], ["O", 0.981, 0.2999, 0.805], ["N", 0.2209, 0.3213, 0.2976], ["O", 0.76, 0.9124, 0.3134], ["O", 0.3531, 0.8908, 0.2225], ["N", 0.6623, 0.2147, 0.5817], ["O", 0.6355, 0.4456, 0.7491], ["O", 0.7405, 0.9411, 0.4834], ["Si", 0.8328, 0.1533, 0.713], ["Al", 0.5189, 0.044, 0.5791], ["Al", 0.0173, 0.3153, 0.5928], ["O", 0.5187, 0.0062, 0.3365], ["O", 0.4927, 0.7103, 0.5215], ["Si", 0.7027, 0.9097, 0.367], ["Al", 0.5764, 0.6298, 0.5383], ["N", 0.333, 0.0406, 0.4683], ["Si", 0.0807, 0.9632, 0.6593], ["O", 0.5844, 0.1871, 0.898], ["N", 0.5407, 0.0259, 0.431], ["O", 0.0044, 0.0387, 0.7935], ["Si", 0.1217, 0.7549, 0.3832], ["Si", 0.43, 0.8506, 0.259], ["O", 0.4873, 0.3464, 0.3307], ["Si", 0.3572, 0.3425, 0.5172], ["Al", 0.1073, 0.3908, 0.5076], ["N", 0.1039, 0.0624, 0.4473], ["O", 0.1152, 0.6866, 0.2443], ["O", 0.0887, 0.641, 0.3458], ["O", 0.674, 0.8417, 0.6719], ["O", 0.7633, 0.1665, 0.505], ["O", 0.4564, 0.4656, 0.55], ["Si", 0.9325, 0.1813, 0.3853], ["O", 0.0612, 0.931, 0.7144], ["O", 0.1311, 0.9, 0.1984], ["O", 0.123, 0.4749, 0.5629], ["O", 0.5194, 0.9256, 0.6212], ["Al", 0.5931, 0.2808, 0.7626], ["O", 0.2119, 0.9186, 0.2864], ["Al", 0.8489, 0.0742, 0.5288], ["Al", 0.9707, 0.9231, 0.4073], ["O", 0.0516, 0.6541, 0.6074], ["O", 0.7686, 0.9787, 0.5834], ["Al", 0.5724, 0.1638, 0.8399], ["Si", 0.3183, 0.7309, 0.733], ["Al", 0.6413, 0.8346, 0.7352], ["O", 0.239, 0.0869, 0.8487], ["O", 0.8535, 0.2895, 0.7336], ["N", 0.0582, 0.8587, 0.3695], ["Si", 0.1546, 0.2386, 0.4433], ["O", 0.3962, 0.6212, 0.6433], ["O", 0.4512, 0.3415, 0.4734], ["O", 0.211, 0.3763, 0.6759], ["Al", 0.6389, 0.0188, 0.4791], ["O", 0.4577, 0.4724, 0.6976], ["Al", 0.3807, 0.7597, 0.6312], ["Al", 0.2705, 0.126, 0.4107], ["O", 0.5488, 0.129, 0.7341], ["Si", 0.5587, 0.0084, 0.7596], ["O", 0.0712, 0.7024, 0.4362], ["N", 0.6546, 0.3223, 0.4884], ["N", 0.9114, 0.5104, 0.7734], ["Al", 0.6299, 0.4626, 0.4644], ["O", 0.2474, 0.0997, 0.3462], ["O", 0.1191, 0.5122, 0.4686], ["Si", 0.3474, 0.5176, 0.6863], ["N", 0.259, 0.2817, 0.3993], ["Si", 0.1336, 0.6547, 0.4768], ["Si", 0.8433, 0.8832, 0.5833], ["O", 0.4692, 0.2281, 0.8089], ["O", 0.653, 0.6241, 0.4822], ["O", 0.3471, 0.992, 0.5733], ["Si", 0.1924, 0.8442, 0.2368], ["O", 0.0109, 0.3106, 0.3528], ["Si", 0.0066, 0.5252, 0.5709], ["Si", 0.5715, 0.3314, 0.3721], ["Si", 0.4174, 0.8469, 0.3521], ["O", 0.172, 0.1265, 0.6619], ["Al", 0.1785, 0.8179, 0.5753], ["O", 0.455, 0.2026, 0.4032], ["Si", 0.1051, 0.2198, 0.6714], ["Al", 0.8202, 0.5166, 0.7156], ["Si", 0.5978, 0.5533, 0.7258], ["O", 0.7357, 0.6248, 0.6927], ["Al", 0.0308, 0.9429, 0.497], ["N", 0.9457, 0.1643, 0.2769], ["Al", 0.1054, 0.7244, 0.6632], ["N", 0.3462, 0.7527, 0.3029], ["O", 0.3005, 0.753, 0.5781], ["Al", 0.0637, 0.2113, 0.785], ["N", 0.9241, 0.8904, 0.6335], ["O", 0.9682, 0.0619, 0.3634], ["Al", 0.494, 0.206, 0.4634], ["O", 0.6507, 0.4615, 0.4045], ["N", 0.2207, 0.3355, 0.4913], ["O", 0.2084, 0.7372, 0.7648], ["O", 0.9978, 0.1762, 0.718], ["O", 0.0196, 0.1979, 0.6262], ["Al", 0.7624, 0.2869, 0.6367], ["O", 0.5392, 0.0138, 0.8145], ["O", 0.8784, 0.435, 0.536], ["Si", 0.1336, 0.9605, 0.3229], ["O", 0.7216, 0.0272, 0.7481], ["O", 0.1559, 0.8854, 0.6371], ["O", 0.59, 0.6689, 0.754], ["O", 0.9855, 0.6657, 0.7045], ["O", 0.9354, 0.3983, 0.6146], ["Si", 0.8821, 0.3564, 0.7852], ["O", 0.9901, 0.7986, 0.7893], ["Al", 0.314, 0.2894, 0.3407], ["N", 0.4022, 0.3652, 0.8661], ["N", 0.7587, 0.08, 0.381], ["Si", 0.7357, 0.2893, 0.5299], ["O", 0.9083, 0.8217, 0.4605], ["O", 0.2384, 0.2726, 0.7925], ["N", 0.4824, 0.8495, 0.7382], ["N", 0.7714, 0.139, 0.6607], ["Si", 0.3687, 0.928, 0.4424], ["Si", 0.3303, 0.2377, 0.8271], ["O", 0.7703, 0.8446, 0.4008], ["H", 0.8599, 0.1635, 0.2676], ["H", 0.6394, 0.8886, 0.2673], ["H", 0.0967, 0.9559, 0.2098], ["H", 0.2669, 0.3575, 0.2667], ["H", 0.465, 0.3662, 0.8906], ["H", 0.5806, 0.1173, 0.9173], ["H", 0.1482, 0.0354, 0.8368], ["H", 0.3514, 0.4111, 0.8766]]}, "structure_after_r2scan": {"lattice_angstrom": [[11.46, 0.0, 0.0], [-5.73, 9.924, 0.0], [0.0, 0.0, 28.874]], "sites_fractional": [["Mo", 0.1088, 0.7056, 0.0433], ["Se", 0.7755, 0.3725, 0.9858], ["Se", 0.7753, 0.3722, 0.1009], ["Mo", 0.2752, 0.0386, 0.0435], ["Se", 0.9421, 0.7055, 0.9857], ["Se", 0.9423, 0.7055, 0.1009], ["Mo", 0.1085, 0.2056, 0.0432], ["Se", 0.7754, 0.872, 0.9858], ["Se", 0.7754, 0.8722, 0.1008], ["Mo", 0.2752, 0.5388, 0.0433], ["Se", 0.942, 0.2057, 0.9856], ["Se", 0.942, 0.2054, 0.1009], ["Mo", 0.4418, 0.8718, 0.0431], ["Se", 0.1085, 0.5387, 0.9857], ["Se", 0.1087, 0.5389, 0.1009], ["Mo", 0.4418, 0.372, 0.0434], ["Se", 0.1088, 0.0387, 0.9857], ["Se", 0.1084, 0.0392, 0.1007], ["Mo", 0.6086, 0.7054, 0.0433], ["Se", 0.2754, 0.3722, 0.9857], ["Se", 0.2751, 0.3721, 0.1008], ["Mo", 0.7757, 0.0389, 0.0433], ["Se", 0.442, 0.7051, 0.9857], ["Se", 0.4419, 0.7056, 0.1009], ["Mo", 0.6085, 0.2059, 0.0433], ["Se", 0.2753, 0.8724, 0.9856], ["Se", 0.2759, 0.8718, 0.1006], ["Mo", 0.7756, 0.5389, 0.0433], ["Se", 0.441, 0.2053, 0.9859], ["Se", 0.4418, 0.2053, 0.1011], ["Mo", 0.942, 0.8721, 0.0433], ["Se", 0.6086, 0.5385, 0.9858], ["Se", 0.6088, 0.5388, 0.1009], ["Mo", 0.9419, 0.3721, 0.0434], ["Se", 0.6088, 0.0388, 0.9859], ["Se", 0.6086, 0.0388, 0.1007], ["Al", 0.1519, 0.6131, 0.2958], ["O", 0.5456, 0.8091, 0.3724], ["O", 0.7385, 0.7275, 0.5726], ["O", 0.9467, 0.9703, 0.5409], ["Si", 0.0793, 0.3147, 0.3034], ["O", 0.9841, 0.2323, 0.5433], ["O", 0.095, 0.4481, 0.2806], ["O", 0.3182, 0.1947, 0.5468], ["O", 0.2779, 0.7362, 0.6796], ["O", 0.6724, 0.2515, 0.3679], ["Al", 0.4116, 0.7804, 0.5324], ["Al", 0.2935, 0.0417, 0.5327], ["Al", 0.0564, 0.6793, 0.7716], ["O", 0.1304, 0.8979, 0.5386], ["O", 0.0891, 0.6555, 0.5325], ["Si", 0.9895, 0.9054, 0.7646], ["O", 0.3228, 0.5776, 0.7328], ["O", 0.0265, 0.9639, 0.2935], ["O", 0.7314, 0.2677, 0.7924], ["Al", 0.6954, 0.967, 0.6395], ["O", 0.5867, 0.8882, 0.2467], ["O", 0.8446, 0.8644, 0.7389], ["O", 0.7314, 0.3608, 0.6916], ["Al", 0.7489, 0.7865, 0.4644], ["O", 0.5281, 0.9547, 0.5289], ["Si", 0.9302, 0.0212, 0.309], ["O", 0.0025, 0.2124, 0.44], ["Al", 0.8191, 0.7936, 0.6818], ["N", 0.3076, 0.8365, 0.3932], ["O", 0.3094, 0.7777, 0.4823], ["Si", 0.6268, 0.097, 0.3814], ["O", 0.9917, 0.2857, 0.8047], ["N", 0.224, 0.3094, 0.3012], ["O", 0.7685, 0.9056, 0.316], ["O", 0.3583, 0.8788, 0.2234], ["N", 0.6642, 0.2097, 0.5873], ["O", 0.6637, 0.4566, 0.7555], ["O", 0.7478, 0.9357, 0.4863], ["Si", 0.8551, 0.1508, 0.7126], ["Al", 0.5243, 0.0359, 0.5833], ["Al", 0.0078, 0.3037, 0.5994], ["O", 0.5235, 0.9999, 0.3399], ["O", 0.5034, 0.7065, 0.5246], ["Si", 0.7091, 0.9024, 0.369], ["Al", 0.585, 0.6237, 0.542], ["N", 0.3383, 0.0322, 0.4709], ["Si", 0.0967, 0.9579, 0.6611], ["O", 0.598, 0.219, 0.885], ["N", 0.5478, 0.0179, 0.4342], ["O", 0.0246, 0.0342, 0.796], ["Si", 0.1285, 0.7467, 0.3862], ["Si", 0.4345, 0.8376, 0.2597], ["O", 0.4939, 0.3406, 0.3347], ["Si", 0.3639, 0.3352, 0.5206], ["Al", 0.1135, 0.3824, 0.5146], ["N", 0.1106, 0.0546, 0.4503], ["O", 0.1181, 0.6823, 0.2473], ["O", 0.0939, 0.6324, 0.3489], ["O", 0.6914, 0.8378, 0.6741], ["O", 0.7653, 0.1586, 0.5104], ["O", 0.4631, 0.4596, 0.5532], ["Si", 0.9391, 0.1738, 0.3883], ["O", 0.0762, 0.9251, 0.716], ["O", 0.1504, 0.9012, 0.1977], ["O", 0.121, 0.4641, 0.5699], ["O", 0.5281, 0.9163, 0.624], ["Al", 0.6199, 0.2804, 0.7449], ["O", 0.2206, 0.9152, 0.2878], ["Al", 0.8552, 0.0673, 0.5319], ["Al", 0.9779, 0.9156, 0.4097], ["O", 0.057, 0.6485, 0.6112], ["O", 0.7775, 0.9712, 0.5862], ["Al", 0.5828, 0.1732, 0.8287], ["Si", 0.3354, 0.7255, 0.7351], ["Al", 0.6614, 0.8354, 0.7377], ["O", 0.2787, 0.1095, 0.8444], ["O", 0.9001, 0.2993, 0.7288], ["N", 0.0663, 0.8513, 0.3721], ["Si", 0.1597, 0.2309, 0.447], ["O", 0.4125, 0.6142, 0.6468], ["O", 0.457, 0.3363, 0.4763], ["O", 0.2319, 0.3696, 0.6805], ["Al", 0.6445, 0.0118, 0.4829], ["O", 0.4788, 0.4709, 0.703], ["Al", 0.391, 0.7491, 0.6341], ["Al", 0.2757, 0.1175, 0.4138], ["O", 0.5579, 0.1128, 0.7243], ["Si", 0.5707, 0.0044, 0.7559], ["O", 0.0788, 0.6933, 0.4395], ["N", 0.659, 0.3149, 0.4925], ["N", 0.9331, 0.506, 0.7774], ["Al", 0.6359, 0.4559, 0.4681], ["O", 0.2545, 0.0925, 0.3495], ["O", 0.1267, 0.5033, 0.4748], ["Si", 0.3659, 0.512, 0.6906], ["N", 0.2648, 0.2744, 0.4032], ["Si", 0.1404, 0.6465, 0.4807], ["Si", 0.8543, 0.8779, 0.5859], ["O", 0.4856, 0.2283, 0.7921], ["O", 0.6606, 0.618, 0.4857], ["O", 0.3527, 0.981, 0.5759], ["Si", 0.2002, 0.8396, 0.238], ["O", 0.0196, 0.3047, 0.3567], ["Si", 0.009, 0.5188, 0.5755], ["Si", 0.5781, 0.3241, 0.3757], ["Si", 0.4235, 0.8392, 0.354], ["O", 0.192, 0.1206, 0.6624], ["Al", 0.1862, 0.8096, 0.5786], ["O", 0.4614, 0.1956, 0.4069], ["Si", 0.1269, 0.2149, 0.673], ["Al", 0.8334, 0.5183, 0.7242], ["Si", 0.6181, 0.5557, 0.7315], ["O", 0.7522, 0.6223, 0.6952], ["Al", 0.037, 0.9343, 0.4995], ["N", 0.9511, 0.1587, 0.2806], ["Al", 0.1176, 0.7171, 0.6668], ["N", 0.3507, 0.7459, 0.305], ["O", 0.3075, 0.742, 0.5815], ["Al", 0.0789, 0.2035, 0.7837], ["N", 0.9398, 0.8867, 0.6352], ["O", 0.9755, 0.0552, 0.3665], ["Al", 0.4984, 0.1994, 0.4671], ["O", 0.6583, 0.4537, 0.4084], ["N", 0.2242, 0.3249, 0.496], ["O", 0.2284, 0.7361, 0.7673], ["O", 0.0133, 0.1607, 0.7178], ["O", 0.0424, 0.1987, 0.6281], ["Al", 0.7607, 0.2757, 0.6437], ["O", 0.5456, 0.0145, 0.8099], ["O", 0.8805, 0.4285, 0.541], ["Si", 0.1417, 0.9539, 0.3252], ["O", 0.7393, 0.0288, 0.7478], ["O", 0.1701, 0.8776, 0.64], ["O", 0.6106, 0.6727, 0.7583], ["O", 0.9975, 0.6576, 0.7079], ["O", 0.9312, 0.3943, 0.6212], ["Si", 0.9011, 0.3489, 0.7825], ["O", 0.0043, 0.791, 0.791], ["Al", 0.32, 0.282, 0.3444], ["N", 0.4438, 0.3919, 0.8469], ["N", 0.7653, 0.0727, 0.3829], ["Si", 0.7381, 0.282, 0.5349], ["O", 0.9142, 0.8141, 0.4629], ["O", 0.2539, 0.2694, 0.7822], ["N", 0.4998, 0.8435, 0.7374], ["N", 0.7877, 0.1343, 0.6608], ["Si", 0.3755, 0.9204, 0.4449], ["Si", 0.3605, 0.2498, 0.8147], ["O", 0.7761, 0.8378, 0.4035], ["H", 0.866, 0.1562, 0.2694], ["H", 0.6459, 0.8786, 0.2688], ["H", 0.0863, 0.9293, 0.2048], ["H", 0.262, 0.3289, 0.2685], ["H", 0.5127, 0.401, 0.8706], ["H", 0.5764, 0.1562, 0.91], ["H", 0.1843, 0.0534, 0.8371], ["H", 0.3966, 0.4421, 0.8567]]}, "definitions": "The barrier for holes is the channel's valence edge less the insulator's, and that for electrons is the insulator's conduction edge less the channel's. By our own rule, the glass's valence edge passes over one filled level for every 20 anions, which in oxides usually puts it 0.2 to 0.7 eV under the highest, and with nitrogen can put it further. Its conduction edge passes over up to as many empty levels that are spread over fewer than ten atoms.", "run_times": ["r²SCAN and HSE06 on the channel in our DFT code, 2 runs (3 to 12 atoms): 10 to 58 s each on 16 vCPUs (AMD EPYC).", "melt, quench and vibrations of the glass with PET-MAD, 6 runs (124 atoms): 2,225 to 3,241 s each on 4 vCPUs (AMD EPYC).", "r²SCAN relaxation of the glass in our DFT code, 6 runs (124 atoms): 115 to 308 s each on 16 vCPUs (AMD EPYC, Intel Xeon).", "levels of the glass in our DFT code, once with HSE06 and twice with dielectric-dependent PBE0, 6 runs (124 atoms): 202 to 381 s each on 16 vCPUs (AMD EPYC, Intel Xeon).", "melt and quench of the film with PET-MAD, 16 runs (157 atoms): 2,456 to 3,215 s each on 4 vCPUs (AMD EPYC).", "relaxation of the sheet on the film with PET-MAD and D3, 16 runs (193 atoms): 375 to 791 s each on 4 vCPUs (AMD EPYC).", "r²SCAN+rVV10 relaxation of the stack in our DFT code, 16 runs (193 atoms): 83 to 189 s each on 16 vCPUs (AMD EPYC, Intel Xeon)."]}